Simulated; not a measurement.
{"formula": "Zr2Ir2Ga", "space_group": "C2/c", "property": "relaxed structure and formation energy", "method": {"name": "r²SCAN", "program": "dft", "known_error": "On alloys and other crystals with few anions or none in our tests, it missed measured formation enthalpies by 0.05 eV per atom and volumes by 1.5% on average. Its competing phases and elements may have used any of our builds. Put on one zero, their energies agreed within 0.13 meV per atom in nine of ten, but about one magnetic run in fifty ended in another state."}, "notes": ["The values with spin–orbit coupling rest on a further run, with no atom moved. All the others leave it out.", "The hull is built from a list of measured and predicted phases of these elements, in the same method. Most of those were relaxed by a learned potential and then loosely by DFT, which in a few left the potential's cell as it was.", "In our tests the cohesive energies of 22 transition metals missed by 0.4 eV per atom on average, and a compound carries its elements' errors in proportion.", "The states at the Fermi level are averaged over about 0.1 eV.", "The formation energy is relative to ω-Zr (lower in r²SCAN than its usual form), fcc Ir and α-Ga.", "Our list of phases has no other structure of this formula, so none was compared."], "values": {"formation_energy_eV_per_atom": -0.86, "energy_above_hull_meV_per_atom": 89, "cohesive_energy_eV_per_atom": 6.55, "band_gap_eV": 0.0, "states_at_fermi_level_per_eV_per_atom": 0.68, "unenhanced_sommerfeld_coefficient_mJ_per_K2_per_mol_of_atoms": 1.6, "density_g_per_cm3": 11.94, "volume_Å3_per_atom": 17.71, "magnetic_order": "none", "formation_energy_with_spin_orbit_eV_per_atom": -0.856, "band_gap_with_spin_orbit_eV": 0.0, "states_at_fermi_level_with_spin_orbit_per_eV_per_atom": 0.68, "dimensions_of_bonding": 3, "is_polar": false, "nearest_neighbours_Å": {"Ir–Ga": 2.54, "Zr–Ir": 2.71}, "neighbours": {"Zr": "6 Ir at 2.71 to 3.07 Å, 3 Ga (1 at 2.92, 1 at 2.93 and 1 at 3.18 Å) and 5 Zr at 3.35 to 3.61 Å", "Ir": "2 Ga at 2.54 and 2.55 Å, 2 Ir at 2.70 and 2.84 Å and 6 Zr at 2.71 to 3.07 Å", "Ga": "4 Ir (2 at 2.54 and 2 at 2.55 Å) and 6 Zr (2 at 2.92, 2 at 2.93 and 2 at 3.18 Å)"}, "lowest_mixture_of_other_formulas": [{"formula": "ZrIrGa", "space_group": "P-62m", "share_of_atoms": 0.6, "formation_energy_eV_per_atom": -0.932, "structure_is_by_analogy": true}, {"formula": "ZrIr", "space_group": "Cmcm", "share_of_atoms": 0.4, "formation_energy_eV_per_atom": -0.972, "structure_is_from": "the Materials Project"}], "energy_above_that_mixture_meV_per_atom": 89}, "structure": {"cell": {"a": 9.549, "b": 5.549, "c": 6.982, "beta": 106.79}, "sites": [["Zr", "8f", 0.1571, 0.1299, 0.1549], ["Ir", "8f", 0.1307, 0.3857, 0.4901], ["Ga", "4e", 0, 0.7148, 0.25]], "relaxed_in": "r²SCAN", "before_relaxation": {"source": "a calculated one from the Alexandria database", "space_group": "C2/c", "cell": {"a": 9.572, "b": 5.594, "c": 7.042, "beta": 107.1}, "sites": [["Zr", "8f", 0.1577, 0.1283, 0.1543], ["Ir", "8f", 0.1291, 0.3828, 0.4879], ["Ga", "4e", 0, 0.7174, 0.25]]}}, "notes_on_the_results": {"notes": ["DFT reaches this structure both by itself and after a learned potential has taken the relaxation's first steps. No distortion of lower symmetry was looked for, except any that an order of spins or orbitals brings, so the crystal may be unstable against one.", "No lower state came from starting with parallel or opposed spins."]}, "run_times": {"relaxation_and_ground_state": ["The learned potential PET-MAD, first guess at the structure, which DFT may not use (10 atoms): 11 s on 4 vCPUs (Intel Xeon).", "r²SCAN single point, 3 runs (10 atoms): from 15 s (192 k-points, light settings) to 23 s (72 k-points, spin-polarised) on 4 vCPUs (Intel Xeon), summing to 56 s.", "r²SCAN single point, 9 runs: from 10 s (10 atoms, 192 k-points, spin-polarised, light settings) to 22 s (10 atoms, 567 k-points) on 16 vCPUs (Intel Xeon), summing to 2.6 min.", "r²SCAN relaxation, 2 runs (10 atoms): 13 s (96 k-points, 5 steps) and 34 s (200 k-points, 14 steps) on 16 vCPUs (Intel Xeon).", "r²SCAN single point with band energies (10 atoms, 240 k-points, bands at 320 k-points): 24 s on 16 vCPUs (Intel Xeon).", "r²SCAN single point with density of states (10 atoms, 108 k-points, 864-point k-mesh for the density of states): 13 s on 16 vCPUs (Intel Xeon).", "r²SCAN+SOC single point with density of states (10 atoms, 108 k-points, 864-point k-mesh for the density of states): 51 s on 16 vCPUs (Intel Xeon).", "Together these used 83 vCPU-minutes."]}}